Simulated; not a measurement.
{"formula": "La2RuGe", "space_group": "P2_1/m", "property": "plasma frequency and Fermi velocity", "method": {"name": "r²SCAN", "program": "The DFT code and BoltzTraP2 26.3.1", "known_error": "In our tests on 28 metals, its plasma frequencies missed the measured ones by 13% in the median and were mostly too high, most of all in the magnets Fe and FeSn, at 1.7 and 2.6 times the measured."}, "notes": ["BoltzTraP2 interpolated the bands from 2068 irreducible k-points. The sums over the Fermi surface are at 300 K, without spin–orbit coupling. The plasma frequency is Drude's, unscreened. All electrons are taken to have one mean free path λ, which isn't calculated. Correlations that make electrons heavier are left out."], "structure": {"cell": {"a": 6.245, "b": 3.885, "c": 8.983, "beta": 110.06}, "sites": [["La", "2e", 0.1937, 0.25, 0.411], ["La", "2e", 0.72, 0.25, 0.9488], ["Ru", "2e", 0.1134, 0.25, 0.7844], ["Ge", "2e", 0.6604, 0.25, 0.2851]], "relaxed_in": "r²SCAN", "starting_structure": "a calculated one from the Alexandria database"}, "values": {"plasma_frequency_eV": 2.79, "rms_fermi_velocity_1e5_m_per_s": 3.23, "resistivity_times_mean_free_path_1e-16_ohm_m2": 21.8, "lowest_plasma_frequency_eV": 2.15, "highest_plasma_frequency_eV": 3.19, "resistivity_times_mean_free_path_along_best_axis_1e-16_ohm_m2": 17.3, "resistivity_times_mean_free_path_along_worst_axis_1e-16_ohm_m2": 33.2}, "ground_state": {"method": "r²SCAN", "program": "dft", "energy_above_hull_meV_per_atom": 97, "magnetic_order": "none"}, "notes_on_the_results": {"notes": ["The plasma frequency is 3.19 eV along b, 2.92 at 14° from the normal to the ab plane and 2.15 at 14° from a, with a root mean square of 2.79. On their own k-mesh, these sums have 0.73 states per eV and atom at the Fermi level.", "The resistivity times λ is 17.3 × 10⁻¹⁶ Ω m² along b, 20.1 at 11° from the normal to the ab plane and 33.2 at 11° from a, with a harmonic mean of 21.8."]}, "run_times": {"this_property": ["r²SCAN single point with band energies, 8 runs (8 atoms, 240 k-points): from 11 s (bands at 105 k-points) to 33 s (bands at 1,034 k-points) on 16 vCPUs (AMD EPYC), summing to 2.8 min.", "BoltzTraP2, band interpolation and Boltzmann transport, 4 runs (8 atoms, 6 bands): from 4 s (105 irreducible k-points) to 18 s (2,068 irreducible k-points) on 4 vCPUs (Intel Xeon), summing to 34 s.", "Together these used 47 vCPU-minutes."]}}